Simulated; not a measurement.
{"formula": "ZnCr2Te4", "space_group": "Fd-3m", "property": "surface energy and work function", "of": {"face": "(1 1 1)", "terminations": ["Cr, with Zn at 0.82 Å beneath it as cut", "Zn, with 3 Te at 0.88 Å beneath it as cut"]}, "method": {"name": "r²SCAN+rVV10 on a slab", "program": "dft", "known_error": "In our r²SCAN tests on four faces of Fe and Ni, work functions were 0.25 to 1.0 eV too low, and Fe's mean surface energy matched measurement; other magnets' are untested."}, "notes": ["The slab was started in the crystal's magnetic order, and no other was tried at the face.", "The surface stress is rough: in our test on one face of a metal, it went from 0.8 to 1.9 N/m with the mesh and the thickness.", "The moments are sizes, for each element's outermost atoms, however deep those lie. Each is within a sphere whose radius is about 0.4 of its atom's shortest bond, so a change in that bond at the face changes the value by that alone.", "The cut breaks 5.4 Cr–Te (2.74 Å) and 3.6 Zn–Te (2.64 Å) bonds per nm², for the two new faces together.", "The slab's two sides differ, so its energy and stress are their means, and any pair of numbers is in the order of the terminations.", "The slab is bare and stoichiometric. A learned potential (PET-OMat) chose its cut and starting positions, from which r²SCAN+rVV10 relaxed it, with its middle held. A reconstruction may have been missed, and no other thickness was tried.", "The values leave out spin–orbit coupling.", "The remaining notes are on the crystal's structure and ground state.", "r²SCAN+rVV10 can give a metal moments that are too large, or that the real one lacks, and can choose the wrong order."], "caution": "Some of these results are doubtful; see the notes after them.", "values": {"mean_surface_energy_J_per_m2": 0.73, "work_function_eV": [3.71, 5.7], "mean_tensile_surface_stress_averaged_over_directions_N_per_m": 0.0, "outer_atoms_move_out_from_slab_middle_A": [{"Cr": -0.07}, {"Zn": -1.16}], "moment_within_spheres_of_topmost_atoms_μB": [{"Cr": 3.94}, {"Cr": 3.13}], "their_moment_within_spheres_in_the_crystal_μB": [{"Cr": 3.11}, {"Cr": 3.11}]}, "structure": {"origin_choice": 2, "cell": {"a": 11.343}, "sites": [["Zn", "8a", 0.125, 0.125, 0.125], ["Cr", "16d", 0.5, 0.5, 0.5], ["Te", "32e", 0.2592, 0.2592, 0.2592]], "relaxed_in": "r²SCAN+rVV10", "starting_structure": "a calculated one, made by putting other elements into a structure from the Materials Project or the Crystallography Open Database and relaxing it with the learned potential PET-OMat", "slab": {"atoms": 28, "thickness_A": 13.1, "surface_cell": {"a": 8.02, "b": 8.02, "gamma": 120.0}}}, "ground_state": {"method": "r²SCAN+rVV10", "program": "dft", "energy_above_hull_meV_per_atom": 0, "magnetic_order": "ferromagnetic"}, "notes_on_the_results": {"notes": ["Relaxing moves Zn atoms by up to 1.2 Å, so the values are of a face that has rearranged, and may no longer end as it was cut.", "Another cut of this face gives 0.68 J/m².", "The remaining notes are on the crystal's structure and ground state.", "The ground state's bands, in r²SCAN+rVV10, touch or overlap only slightly, and that functional can close a real gap.", "Spin–orbit coupling takes the ground state's density of states at the Fermi level from 0.02 to 0.11 per eV per atom."]}, "run_times": {"this_property": ["The learned potential PET-OMat, first guess at the structure, which DFT may not use (14 atoms): 9 s on 4 vCPUs (Intel Xeon).", "The learned potential PET-OMat, screening and relaxations of candidate slabs, 3 runs (at most 96 atoms): from 73 s (1 face) to 3.6 min (8 faces) on 16 vCPUs, summing to 6.3 min.", "r²SCAN+rVV10 relaxation in a fixed cell, 5 runs (spin-polarised, cell with vacuum): from 57 s (28 atoms, 25 k-points, 5 steps) to 5.1 min (42 atoms, 20 k-points, 6 steps) on 16 vCPUs (AMD EPYC), summing to 12 min.", "r²SCAN+rVV10 single point, 9 runs (spin-polarised): from 49 s (28 atoms, 49 k-points, cell with vacuum) to 6.4 min (28 atoms, 280 k-points) on 16 vCPUs (AMD EPYC), summing to 20 min.", "Together these used 10 vCPU-hours.", "These runs were for 5 cuts of its faces together."]}}